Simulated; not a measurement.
{"formula": "MgAu5Bi", "space_group": "P4/mmm", "property": "relaxed structure and formation energy", "method": {"name": "r²SCAN", "program": "our DFT code", "known_error": "On alloys and other crystals with few anions or none in our tests, it missed measured formation enthalpies by 0.05 eV per atom and volumes by 1.5% on average. Its competing phases and elements may have used any of our builds. Put on one zero, their energies agreed within 0.13 meV per atom in nine of ten, but about one magnetic run in fifty ended in another state."}, "notes": ["A learned potential took the relaxation's first steps, and DFT finished it. No distortion of lower symmetry was looked for, except any that an order of spins or orbitals brings, so the crystal may be unstable against one.", "The values with spin–orbit coupling rest on a further run, with no atom moved. All the others leave it out. In our tests on six compounds, our DFT code and VASP differed by 0.01 eV per atom on average in the coupling's effect on the formation energy.", "The hull is built from a list of measured and predicted phases of these elements, in the same method. Most of those were relaxed by a learned potential and then loosely by DFT, which in a few left the potential's cell as it was.", "In our tests the cohesive energies of 22 transition metals missed by 0.4 eV per atom on average, and a compound carries its elements' errors in proportion.", "Without spin–orbit coupling, which lowers free atoms of Tl, Pb, Bi and Po, the cohesive energy is too high.", "The states at the Fermi level are averaged over about 0.1 eV.", "A label such as Au1 counts that element's sites, in the structure's order.", "The formation energy is relative to hcp Mg, fcc Au and rhombohedral Bi.", "Our list of phases has no other structure of this formula, so none was compared."], "structure": {"cell": {"a": 4.042, "c": 8.7}, "sites": [["Mg", "1a", 0, 0, 0], ["Au", "1c", 0.5, 0.5, 0], ["Au", "4i", 0, 0.5, 0.2389], ["Bi", "1d", 0.5, 0.5, 0.5]], "relaxed_in": "r²SCAN", "before_relaxation": {"source": "a calculated one from the Alexandria database", "space_group": "P4/mmm", "cell": {"a": 4.102, "c": 8.714}, "sites": [["Mg", "1a", 0, 0, 0], ["Au", "1c", 0.5, 0.5, 0], ["Au", "4i", 0, 0.5, 0.2397], ["Bi", "1d", 0.5, 0.5, 0.5]]}}, "values": {"formation_energy_eV_per_atom": -0.181, "energy_above_hull_meV_per_atom": 60, "cohesive_energy_eV_per_atom": 3.2, "band_gap_eV": 0.0, "states_at_fermi_level_per_eV_per_atom": 0.3, "unenhanced_sommerfeld_coefficient_mJ_per_K2_per_mol_of_atoms": 0.71, "density_g_per_cm3": 14.23, "volume_Å3_per_atom": 20.3, "magnetic_order": "none", "formation_energy_with_spin_orbit_eV_per_atom": -0.169, "band_gap_with_spin_orbit_eV": 0.0, "states_at_fermi_level_with_spin_orbit_per_eV_per_atom": 0.27, "dimensions_of_bonding": 3, "is_polar": false, "nearest_neighbours_Å": {"Au–Au": 2.86, "Mg–Au": 2.86, "Au–Bi": 3.04}, "neighbours": {"Mg": "12 Au (4 at 2.86 and 8 at 2.90 Å) [cuboctahedron]", "Au1": "4 Mg at 2.86 Å and 8 Au at 2.90 Å [cuboctahedron]", "Au2": "6 Au (4 at 2.86 and 2 at 2.90 Å), 2 Mg at 2.90 Å and 2 Bi at 3.04 Å", "Bi": "8 Au at 3.04 Å"}, "lowest_mixture_of_other_formulas": [{"formula": "Mg2Au9", "space_group": "C2/m", "share_of_atoms": 0.449, "formation_energy_eV_per_atom": -0.304, "structure_is_by_analogy": true}, {"formula": "AuBi", "space_group": "P6_3/mmc", "share_of_atoms": 0.286, "formation_energy_eV_per_atom": -0.012, "structure_is_from": "Alexandria"}, {"formula": "Mg3Au10", "space_group": "P6_3/m", "share_of_atoms": 0.265, "formation_energy_eV_per_atom": -0.382, "structure_is_by_analogy": true}], "energy_above_that_mixture_meV_per_atom": 60}, "notes_on_the_results": {"notes": ["No lower state came from starting with parallel or opposed spins."]}, "run_times": {"relaxation_and_ground_state": ["The learned potential PET-MAD, first guess at the structure, which DFT may not use (7 atoms): 11 s on 4 vCPUs (Intel Xeon).", "Our DFT code, r²SCAN single point, 10 runs: from 8 s (7 atoms, 64 k-points, spin-polarised) to 29 s (14 atoms, 128 k-points, spin-polarised, light settings) on 4 vCPUs (AMD EPYC), summing to 2.7 min.", "Our DFT code, r²SCAN single point (14 atoms, 128 k-points, spin-polarised, light settings): 11 s on 16 vCPUs (AMD EPYC).", "Our DFT code, r²SCAN relaxation (7 atoms, 294 k-points, 6 steps): 20 s on 4 vCPUs (AMD EPYC).", "Our DFT code, r²SCAN relaxation (7 atoms, 576 k-points, 4 steps): 10 s on 16 vCPUs (AMD EPYC).", "Our DFT code, r²SCAN single point with band energies (7 atoms, 294 k-points, bands at 160 k-points): 17 s on 4 vCPUs (AMD EPYC).", "Our DFT code, r²SCAN single point with density of states (7 atoms, 128 k-points, 1,024-point k-mesh for the density of states): 14 s on 4 vCPUs (AMD EPYC).", "Our DFT code, r²SCAN+SOC single point with density of states (7 atoms, 128 k-points, 1,024-point k-mesh for the density of states): 17 s on 16 vCPUs (AMD EPYC).", "Together these used 25 vCPU-minutes."]}}